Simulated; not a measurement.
{"material": "amorphous Zr₅₉Ta₃₆W₅", "family": "amorphous metals", "design": {"base": "Zr", "second": "W", "second_percent": 5, "third": "Ta", "third_percent": 36, "fourth": null, "fourth_percent": 0}, "nominal_atomic_percent": {"Ta": 36.0, "W": 5.0, "Zr": 59.0}, "method": "One cell of this glass, which learned potentials quenched from the melt and DFT then relaxed. One cell's values scatter about the glass's. So fast a quench leaves more disorder than a real glass has, and the composition may really crystallise or unmix. VASP then calculated the cells in r²SCAN at one k-point, without spin. A cell counts as relaxed if no force is over 0.15 eV/Å. For the moduli, our DFT code relaxed the atoms of this cell further, to a tolerance of 0.01 eV/Å, in r²SCAN at one k-point, at VASP's volume and with spin treated as in VASP. No atom moved by more than 0.08 Å. Our DFT code then relaxed the atoms again under each of six strains, at ±1%. A cell gives no moduli if an atom then moves by over 0.15 Å. One k-point is coarse for a metal, so a finer mesh could move the moduli either way. The moduli are Voigt's averages, an upper bound. Neighbours are counted within the mean of their solid-angle shells, and their means are over the atoms. The mean bond length averages each kind of bond's median. The formation energy is from the elements' crystals and molecules, whose runs had their own cutoff and k-meshes, with no correction.", "check_against_measurements": {"summary": "Against measurements on amorphous metals, this method's mean error, and its root-mean-square error in a change, were: density 3% high and 9% (31 cases); Young's modulus 9% low and 17% (58 cases, and 2 with no value). Over amorphous materials of all sorts, they were 1% high and 2% for 50 bond lengths, and 1% high and 13% for 53 coordination numbers. No formation energy or thermal conductivity was compared. Magnetisations were compared almost only for alloys rich in Fe, Co and Ni. The spins start parallel, so a dilute alloy can keep a moment here and really be no ferromagnet, as Co₄₅Y₅₅ did, with 0.12 T. Moduli for which DFT relaxed the atoms under strain, as here, weren't compared with measurements. In those that were, a learned potential proposed how the atoms shift, which relaxes them less fully, and so gives stiffer values. So this record's method is probably further below measured moduli, on average, than that comparison shows.", "properties": {"density": {"bar": "missed, with an error in a change of 9%, against a bar of 5.5% and 80% for predicting no change", "least_change_taken_as_resolved": "10%"}, "Young's modulus": {"bar": "unchecked", "least_change_taken_as_resolved": "22%"}}}, "atoms_in_the_cell": {"Ta": 36, "W": 5, "Zr": 59}, "density_g_per_cm3": 10.069, "youngs_modulus_gpa": 61.488, "mean_coordination": 12.42, "mean_bond_length_angstrom": 3.109, "formation_energy_ev_per_atom": 0.186, "bulk_modulus_gpa": 116.344, "shear_modulus_gpa": 21.775, "failures": [], "structure_from_the_learned_potential": {"cubic_cell_side_angstrom": 12.871, "positions_angstrom": {"Ta": [[3.448, 7.762, 2.707], [6.506, 8.655, 8.733], [8.736, 8.677, 4.067], [2.11, 10.415, 2.705], [10.67, 11.843, 12.193], [5.705, 12.217, 5.773], [7.445, 10.041, 6.236], [10.299, 5.537, 6.555], [4.681, 4.689, 10.368], [5.937, 3.998, 5.021], [5.299, 5.66, 2.779], [11.674, 9.08, 12.413], [1.757, 0.408, 3.542], [7.399, 11.156, 3.556], [6.981, 3.486, 2.42], [8.519, 12.79, 5.584], [0.961, 2.013, 1.463], [11.079, 1.757, 0.541], [0.18, 3.472, 11.94], [7.666, 4.596, 7.171], [10.448, 4.583, 12.331], [4.715, 3.629, 7.685], [4.667, 6.849, 0.239], [10.302, 2.105, 10.757], [1.906, 3.761, 7.019], [12.666, 6.21, 12.407], [2.56, 10.24, 9.396], [6.563, 1.226, 3.898], [10.48, 12.584, 9.417], [11.341, 4.956, 4.161], [5.883, 1.248, 0.993], [10.148, 10.99, 4.115], [1.609, 8.635, 4.816], [6.747, 1.86, 6.765], [11.97, 10.276, 9.963], [4.882, 10.519, 7.776]], "W": [[2.774, 5.68, 8.626], [12.301, 4.247, 1.725], [2.34, 5.501, 11.365], [9.365, 2.097, 7.997], [5.517, 6.094, 8.111]], "Zr": [[12.866, 11.246, 4.802], [0.629, 6.627, 3.087], [0.541, 6.266, 6.458], [1.812, 7.963, 0.346], [7.736, 6.009, 0.802], [1.257, 3.572, 4.097], [3.998, 2.658, 2.633], [4.547, 12.093, 2.999], [9.255, 9.905, 1.194], [4.157, 7.885, 10.389], [2.323, 4.994, 1.319], [3.369, 5.708, 5.225], [4.725, 9.567, 4.674], [0.445, 9.379, 7.338], [7.231, 6.179, 10.42], [6.099, 7.126, 5.531], [2.987, 2.576, 12.399], [11.112, 0.344, 6.552], [2.874, 12.725, 10.648], [11.7, 1.613, 3.596], [10.231, 10.376, 7.274], [12.385, 2.053, 8.901], [3.916, 1.822, 5.41], [11.309, 8.079, 5.207], [8.993, 2.896, 5.044], [1.214, 1.132, 6.307], [7.472, 12.279, 8.366], [8.946, 0.449, 2.104], [1.15, 10.68, 12.159], [12.328, 12.126, 1.738], [3.355, 8.148, 7.298], [5.506, 11.057, 10.562], [0.132, 0.548, 11.534], [9.822, 7.289, 11.44], [9.855, 4.708, 9.328], [11.217, 7.647, 8.642], [6.804, 8.718, 12.06], [5.346, 4.069, 0.162], [1.02, 7.887, 10.083], [11.883, 3.283, 6.431], [0.037, 5.045, 9.375], [8.595, 7.478, 7.388], [9.678, 3.729, 2.174], [6.422, 8.521, 2.226], [2.381, 2.813, 9.611], [4.221, 0.495, 8.115], [8.985, 10.075, 10.265], [6.716, 11.456, 0.626], [7.239, 3.011, 9.545], [4.119, 9.829, 0.334], [10.55, 6.872, 1.776], [8.143, 0.16, 11.306], [2.972, 12.742, 0.798], [0.65, 12.198, 8.484], [8.093, 2.86, 12.569], [8.342, 5.803, 4.141], [12.158, 9.309, 2.477], [2.721, 11.326, 5.92], [5.298, 1.431, 10.91]]}}, "structure_relaxed_by_dft": {"cubic_cell_side_angstrom": 12.833, "positions_angstrom": {"Ta": [[3.474, 7.751, 2.919], [6.374, 8.645, 8.609], [8.69, 8.675, 4.129], [2.086, 10.312, 2.61], [10.74, 11.725, 12.07], [5.759, 12.207, 5.908], [7.514, 10.14, 6.359], [10.257, 5.546, 6.504], [4.656, 4.654, 10.378], [5.913, 4.014, 5.028], [5.179, 5.59, 2.79], [11.643, 8.952, 12.265], [1.684, 0.408, 3.47], [7.457, 11.149, 3.675], [6.934, 3.37, 2.444], [8.585, 0.006, 5.786], [0.945, 2.014, 1.44], [11.004, 1.701, 0.468], [0.143, 3.479, 11.888], [7.692, 4.592, 7.082], [10.373, 4.52, 12.185], [4.711, 3.645, 7.686], [4.775, 6.823, 0.265], [10.094, 1.967, 10.651], [1.958, 3.706, 7.034], [12.638, 6.206, 12.431], [2.479, 10.177, 9.433], [6.585, 1.12, 3.895], [10.416, 12.537, 9.258], [11.265, 4.981, 4.079], [5.892, 1.116, 0.992], [10.132, 11.007, 4.106], [1.642, 8.624, 4.799], [6.729, 1.908, 6.787], [12.011, 10.298, 9.892], [4.808, 10.644, 7.944]], "W": [[2.703, 5.713, 8.548], [12.244, 4.25, 1.677], [2.336, 5.487, 11.323], [9.393, 2.17, 7.829], [5.438, 6.094, 8.056]], "Zr": [[0.024, 11.131, 4.688], [0.572, 6.682, 3.02], [0.512, 6.264, 6.444], [1.936, 7.839, 0.356], [7.63, 5.91, 0.673], [1.271, 3.627, 4.036], [3.927, 2.526, 2.604], [4.472, 12.008, 3.161], [9.226, 9.916, 1.212], [4.164, 7.865, 10.435], [2.299, 4.96, 1.327], [3.348, 5.693, 5.319], [4.917, 9.575, 4.886], [0.489, 9.406, 7.257], [7.166, 6.274, 10.335], [6.03, 7.079, 5.442], [2.973, 2.563, 12.35], [11.258, 0.256, 6.399], [2.931, 12.633, 10.709], [11.664, 1.67, 3.524], [10.297, 10.344, 7.186], [12.272, 2.049, 8.885], [3.985, 1.809, 5.36], [11.312, 8.081, 5.092], [8.944, 2.895, 4.921], [1.18, 1.191, 6.098], [7.441, 12.486, 8.558], [8.961, 0.446, 2.12], [1.119, 10.58, 12.195], [12.291, 12.109, 1.687], [3.366, 8.171, 7.339], [5.579, 11.059, 10.671], [0.143, 0.553, 11.476], [9.789, 7.237, 11.301], [9.784, 4.703, 9.287], [11.204, 7.713, 8.554], [6.885, 8.732, 12.058], [5.255, 3.949, 0.233], [1.018, 7.851, 10.04], [11.861, 3.294, 6.387], [12.83, 5.065, 9.324], [8.54, 7.516, 7.288], [9.585, 3.751, 2.058], [6.461, 8.411, 2.302], [2.259, 2.865, 9.652], [4.109, 0.663, 8.125], [9.0, 9.993, 10.06], [6.609, 11.331, 0.905], [7.191, 3.14, 9.515], [4.044, 9.752, 0.353], [10.378, 6.845, 1.69], [8.162, 12.664, 11.632], [3.005, 12.662, 0.804], [0.828, 12.25, 8.386], [8.002, 2.754, 12.453], [8.24, 5.784, 4.055], [12.073, 9.296, 2.35], [2.759, 11.331, 5.922], [5.389, 1.389, 10.884]]}}, "run_times": ["tight r²SCAN relaxation in our DFT code, 5 runs (100 atoms): 47 to 161 s each on 16 vCPUs (AMD EPYC).", "r²SCAN relaxations in our DFT code at a strain of each sign, 25 runs (100 atoms): 74 to 199 s each on 16 vCPUs (AMD EPYC, Intel Xeon)."]}